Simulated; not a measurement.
{"title": "The resistivity that dilute C adds to CaSi", "method": "Plane-wave PAW DFT in our DFT code, at 570 eV with a Fermi–Dirac smearing of 0.1 eV. In a small cell of 64 sites, r²SCAN relaxed each defect from one or more shaken starts with no symmetry, and the lowest end was searched for lower electronic and magnetic states in each functional but LAK, which is run without spin, and only where r²SCAN finds no moment. A moment that gains under 0.01 eV is dropped. That form, and up to two within 0.2 eV of it, were then relaxed with their symmetry held in a large cell of 192 sites at the crystal's own lattice, which chose between them. The resistivity is that of a lone defect in the infinite metal, to all orders in the large cell's self-consistent potential (on 3×3×3 k-points), and is averaged over its equivalent sites and orientations. One at.% is one defect for each 100 of the crystal's atoms. At the Ca site, a separate search in that small cell began with the guest in holes beside the empty site, or in the place of an unlike neighbour that had moved onto it. A few of its lowest new ends were further starts, and were ranked in the large cell too. One is taken if it's lower by about 0.02 eV or more. At the Ca site, a lower form of another sort, with the guest well off that site or a host atom off its own, is given separately, as a pair. Its gain is from the final runs, while the energies of the next lowest ends are the relaxations', so the two can differ. PBEsol, RPBE and LAK take the same structure, scaled to their own volume of the crystal. It's the cold, dilute limit, with no phonons, clusters or Kondo effect, and with no spin–orbit coupling unless that is named.", "our tests": "In our r²SCAN tests on about ten symmetric defects in six good metals, a denser mesh or a smearing of 0.04 eV changed the resistivity by at most 2%, and a cell of half the size by at most 4% (or 5% for one very weak scatterer). On 28 impurities' places, about twice as many fresh starts of the same kinds found nothing lower by more than about 0.01 eV, but other kinds of start often did. The functionals' spread is no bound on the error. Every guest between the sites also had a separate search, which began with it in a host atom's place. That found a lower form for about one in twelve, all in compounds, and their records give that form or tell of it. About half of all the guests between the sites also had a wider search in VASP, which led to a form lower than ours for about 4% of them, so some of the rest probably have one too. Where H, B, C, N, O, F, P, S, Cl or Ar stands for a host atom, it was also searched from farther off that site. That found a lower form or pair at about one site in five, as their records say. Other guests had that search only in a few roomy hosts. About 600 of the searched sites also had a wider search in VASP, which led to a still lower form or pair at about 4% of them, so some of the rest probably have one too.", "lab check": "This method passed its lab check on elemental metals. The main method differed from the measured residual resistivities of 67 solutes and vacancies, in 12 elemental metals, by 30% on average, where our limit for passing is 35%. The 6 vacancies were off by a factor of 1.6 on average (5 too high), and the 12 solutes in cobalt by a factor of 1.6 on average (11 too low). The worst was a magnetic solute, too low by a factor of 4.9 in r²SCAN, but within a quarter in three other functionals. The main method differed from 6 less certain values, among them Ru's only two, by a factor of 2.3 on average. We found no measurement for Rh, Ir or a compound.", "host": {"formula": "CaSi", "structure": "CrB type", "space group": "Cmcm (63)", "a, b and c in r²SCAN, Å": [4.542, 10.705, 3.899]}, "defects": [{"defect": "C between the sites", "the added resistivity in the dilute limit, in µΩ·cm per at.%, as a mean over directions": {"r²SCAN": 59.3, "PBEsol": 48.0, "RPBE": 51.4, "LAK": 74.2}, "the methods' range, as % of their mean": 45, "that resistivity along each axis, in r²SCAN": {"a": 48.8, "b": 95.5, "c": 33.7}, "that resistivity from the small cell, in r²SCAN": {"relaxed": 60.0}, "the relaxed defect, in r²SCAN": {"nearest atoms' distances from it, Å (and those of their sites in the perfect crystal)": ["1 Si at 1.77 (1.20)"], "largest move of a host atom, Å": 0.57, "swelling of the crystal at a fixed number of sites, Å³, from the stress": 11.0, "Bader charge, e": -2.4, "host atoms' median Bader charges, e": {"Ca": 1.33, "Si": -1.33}}, "search": {"starts": 7, "of which ended in this form": 2, "next lowest ends, in r²SCAN": [{"eV higher, in the small cell": 0.48, "nearest atoms": {"Si": 2, "Ca": 2}, "shortest distance, Å": 1.89}, {"eV higher, in the small cell": 0.58, "nearest atoms": {"Si": 2, "Ca": 1}, "shortest distance, Å": 1.8}, {"eV higher, in the small cell": 0.8, "nearest atoms": {"Si": 2}, "shortest distance, Å": 1.93}]}}, {"defect": "C beside a vacancy on the Ca site", "the added resistivity in the dilute limit, in µΩ·cm per at.%, as a mean over directions": {"r²SCAN": 66.1, "PBEsol": 55.0, "RPBE": 58.4, "LAK": 81.0}, "the methods' range, as % of their mean": 40, "that resistivity along each axis, in r²SCAN": {"a": 50.6, "b": 103.0, "c": 45.0}, "that resistivity from the small cell, in r²SCAN": {"relaxed": 66.3, "with the host's atoms left on their sites": 94.5}, "the relaxed defect, in r²SCAN": {"nearest atoms' distances from it, Å (and those of their sites in the perfect crystal)": ["2 Si at 1.84 (2.35)"], "largest move of a host atom, Å": 0.54, "distance from the site's middle, Å": 1.78, "swelling of the crystal at a fixed number of sites, Å³, from the stress": -3.1, "Bader charge, e": -2.41, "host atoms' median Bader charges, e": {"Ca": 1.33, "Si": -1.33}}, "search": {"starts": 11, "of which ended in this form": 1, "next lowest ends, in r²SCAN": [{"eV higher, in the small cell": 0.21, "nearest atoms": {"Si": 2}, "shortest distance, Å": 1.81}, {"eV higher, in the small cell": 0.38, "nearest atoms": {"Si": 2}, "shortest distance, Å": 1.78}, {"eV higher, in the small cell": 0.4, "nearest atoms": {"Si": 1}, "shortest distance, Å": 1.77}]}, "doubts": ["Some of these results are doubtful; see the notes after them."], "notes_on_the_results": {"doubts": ["In r²SCAN it's only metastable, since the same atoms are 0.39 eV lower as a pair: C in a hole 3.3 Å from a vacancy on the Ca site."]}}, {"defect": "C on the Si site", "the added resistivity in the dilute limit, in µΩ·cm per at.%, as a mean over directions": {"r²SCAN": 14.0, "PBEsol": 11.4, "RPBE": 13.0, "LAK": 17.7}, "the methods' range, as % of their mean": 45, "that resistivity along each axis, in r²SCAN": {"a": 9.88, "b": 25.0, "c": 7.15}, "that resistivity from the small cell, in r²SCAN": {"relaxed": 15.0, "with the host's atoms left on their sites": 9.4}, "the relaxed defect, in r²SCAN": {"nearest atoms' distances from it, Å (and those of their sites in the perfect crystal)": ["2 Si at 1.99 (2.28)"], "largest move of a host atom, Å": 0.29, "distance from the site's middle, Å": 0.33, "swelling of the crystal at a fixed number of sites, Å³, from the stress": -18.7, "Bader charge, e": -2.38, "host atoms' median Bader charges, e": {"Ca": 1.33, "Si": -1.33}}, "search": {"starts": 7, "of which ended in this form": 3, "next lowest ends, in r²SCAN": [{"eV higher, in the small cell": 0.27, "nearest atoms": {"Si": 1}, "shortest distance, Å": 1.93}]}}], "lower pairs": [{"defect": "C in a hole 3.3 Å from a vacancy on the Ca site", "the added resistivity in the dilute limit, in µΩ·cm per at.%, as a mean over directions": {"r²SCAN": 79.9, "PBEsol": 67.3, "RPBE": 69.7, "LAK": 94.5}, "the methods' range, as % of their mean": 35, "its energy less that of C beside a vacancy on the Ca site, which has the same atoms, eV": {"r²SCAN": -0.39, "PBEsol": -0.18, "RPBE": -0.46}, "that resistivity along each axis, in r²SCAN": {"a": 70.6, "b": 120.0, "c": 48.9}, "that resistivity from the small cell, in r²SCAN": {"relaxed": 74.1}, "the relaxed defect, in r²SCAN": {"nearest atoms' distances from it, Å (and those of their sites in the perfect crystal)": ["1 Si at 1.74 (1.13)", "1 Si at 1.79 (1.50)"], "largest move of a host atom, Å": 0.63, "distance from the site's middle, Å": 3.32, "swelling of the crystal at a fixed number of sites, Å³, from the stress": 17.9, "Bader charge, e": -2.59, "host atoms' median Bader charges, e": {"Ca": 1.33, "Si": -1.32}}, "search": {"starts": 13, "of which ended in this form": 1, "next lowest ends, in r²SCAN": [{"eV higher, in the large cell": 0.08, "nearest atoms": {"Si": 1}, "shortest distance, Å": 1.75}, {"eV higher, in the large cell": 0.42, "nearest atoms": {"Si": 2}, "shortest distance, Å": 1.84}]}, "doubts": ["Some of these results are doubtful; see the notes after them."], "notes_on_the_results": {"doubts": ["In r²SCAN the pair is hardly bound, if at all, as its energy is +0.09 eV against two separate defects, C between the sites and a vacancy on the Ca site."]}}], "where it sits": {"about": "Each place's energy over the lowest one's, in eV, with any host atom that it replaces returned to the crystal. Vibrations are left out, and this doesn't say how much dissolves. The energies depend on the host's chemical potentials, and are given at the two outer bounds, where one of its own point defects costs nothing. A compound that forms a second phase first can stop an eV or more short of either. A functional is left out if those defects lack it, or if in it they would form by themselves. A place that is lowest at both bounds is lowest at any composition, and otherwise these don't settle it.", "at the bound that is rich in Ca": {"between the sites": {"r²SCAN": 0.85, "PBEsol": 1.27, "RPBE": 0.73}, "beside a vacancy on the Ca site": {"r²SCAN": 4.17, "PBEsol": 4.58, "RPBE": 3.56}, "on the Si site": {"r²SCAN": 0.0, "PBEsol": 0.0, "RPBE": 0.0}, "in a hole 3.3 Å from a vacancy on the Ca site": {"r²SCAN": 3.77, "PBEsol": 4.4, "RPBE": 3.1}}, "at the bound that is rich in Si": {"between the sites": {"r²SCAN": 0.0, "PBEsol": 0.0, "RPBE": 0.0}, "beside a vacancy on the Ca site": {"r²SCAN": 0.73, "PBEsol": 0.77, "RPBE": 0.6}, "on the Si site": {"r²SCAN": 1.73, "PBEsol": 1.28, "RPBE": 1.5}, "in a hole 3.3 Å from a vacancy on the Ca site": {"r²SCAN": 0.34, "PBEsol": 0.58, "RPBE": 0.15}}, "halfway between those": {"between the sites": {"r²SCAN": 0.0, "PBEsol": 0.0, "RPBE": 0.0}, "beside a vacancy on the Ca site": {"r²SCAN": 2.02, "PBEsol": 2.04, "RPBE": 1.72}, "on the Si site": {"r²SCAN": 0.44, "PBEsol": 0.01, "RPBE": 0.39}, "in a hole 3.3 Å from a vacancy on the Ca site": {"r²SCAN": 1.63, "PBEsol": 1.86, "RPBE": 1.26}}}, "series": ["The resistivity of C between the sites in conductors for wiring", "The resistivity of foreign atoms between the sites of CaSi", "The resistivity of C in place of an atom in conductors for wiring", "The resistivity of foreign atoms on the Ca site of CaSi", "The resistivity of foreign atoms on the Si site of CaSi", "The resistivity of C paired with a vacancy or a displaced atom in conductors for wiring"], "structures, in r²SCAN": {"crystal": {"primitive vectors, Å": [[0.0, 0.0, -3.899], [-4.5422, 0.0, 0.0], [-2.2711, 5.3524, 0.0]], "atoms, Å": ["Ca -2.2711 3.8699 -2.9242", "Ca -4.5422 1.4825 -0.9747", "Si -2.2711 0.7349 -2.9242", "Si -4.5422 4.6175 -0.9747"], "supercell, in primitive vectors": [[0, -4, 0], [3, 1, 2], [-3, 1, 2]]}, "C between the sites": {"place in the crystal, Å": [-4.797, 3.447, -0.975], "nearest atoms, from there": ["C 0 0 0", "Si 0.391 1.723 0", "Ca 0.233 -2.25 0", "Ca -1.772 0.36 -1.784", "Ca -1.772 0.36 1.784", "Ca 2.31 0.382 -1.809", "Ca 2.31 0.382 1.809", "Si 0.251 2.902 2.039", "Si 0.251 2.902 -2.039", "Si -2.039 -2.813 -1.967", "Si -2.039 -2.813 1.967", "Si 0.26 1.245 -3.874", "Si 0.26 1.245 3.874", "Ca -2.083 3.523 0", "Si 2.539 -2.786 -1.952", "Si 2.539 -2.786 1.952", "Ca 0.254 -1.992 -3.858", "Ca 0.254 -1.992 3.858", "Si -4.228 1.165 0", "Ca 2.631 3.549 0", "Ca -4.26 -1.99 0", "Si -2.059 -4.276 0", "Si 4.709 1.169 0", "Si 2.561 -4.264 0", "Ca 4.778 -1.987 0", "Ca 0.253 -4.989 1.971", "Ca 0.253 -4.989 -1.971"]}, "C beside a vacancy on the Ca site": {"place in the crystal, Å": [-2.271, 3.87, -2.924], "nearest atoms, from there": ["C 0 0.154 1.774", "Si 1.777 0.644 1.746", "Si -1.777 0.644 1.746", "Si 2.281 0.793 -1.974", "Si -2.281 0.793 -1.974", "Si 2.329 2.262 -0.036", "Si -2.329 2.262 -0.036", "Si 0 -3.354 -0.049", "Ca 0 2.882 -1.89", "Ca 0 2.929 1.899", "Ca 2.044 -2.329 1.878", "Ca -2.044 -2.329 1.878", "Ca 2.187 -2.353 -1.906", "Ca -2.187 -2.353 -1.906", "Ca 0 0.016 -3.876", "Ca 0 -0.071 4.12", "Ca -4.459 0.009 -0.001", "Ca 4.459 0.009 -0.001", "Si 2.261 2.188 3.874", "Si -2.261 2.188 3.874", "Si 0 -3.17 -3.893", "Si 2.277 2.234 -3.914", "Si -2.277 2.234 -3.914", "Si 0 -3.209 3.951", "Si 0 -4.707 1.978", "Si 0 -4.733 -2.011"]}, "C on the Si site": {"place in the crystal, Å": [-2.271, 0.735, -2.924], "nearest atoms, from there": ["C 0.13 -0.298 0", "Si -0.001 -1.371 1.676", "Si -0.001 -1.371 -1.676", "Ca 2.199 0.72 -1.846", "Ca 2.199 0.72 1.846", "Ca -2.226 0.735 -1.89", "Ca -2.226 0.735 1.89", "Ca -0.001 3.085 0", "Ca 2.291 -2.232 0", "Ca -2.296 -2.236 0", "Si 0.001 0.008 -3.8", "Si 0.001 0.008 3.8", "Si -4.52 0.009 0", "Si 4.537 0.007 0", "Si 2.263 3.86 -1.934", "Si 2.263 3.86 1.934", "Si -2.263 3.86 -1.936", "Si -2.263 3.86 1.936", "Ca -2.252 -2.199 3.837", "Ca -2.252 -2.199 -3.837", "Ca 2.253 -2.2 3.842", "Ca 2.253 -2.2 -3.842", "Ca 0.002 -4.587 1.921", "Ca 0.002 -4.587 -1.921", "Ca 0.002 3.137 -3.901", "Ca 0.002 3.137 3.901"]}, "C in a hole 3.3 Å from a vacancy on the Ca site": {"place of the site that lost its atom, Å": [-2.271, 3.87, -2.924], "nearest atoms, from there": ["Si -2.248 0.772 1.954", "Si -2.307 0.767 -1.983", "Si -2.278 2.2 -0.021", "Si 0.004 -3.24 -0.001", "Si 2.294 0.744 -2.185", "Ca 0.197 2.76 1.827", "C 2.449 1.96 1.087", "Si 2.362 0.661 2.308", "Si 2.29 2.45 -0.58", "Ca -0.089 2.932 -2.063", "Ca -2.198 -2.338 1.904", "Ca -2.206 -2.342 -1.91", "Ca 2.203 -2.345 -1.929", "Ca 2.212 -2.39 1.94", "Ca -0.018 0.002 -3.935", "Ca -0.02 -0.019 3.982", "Ca 4.34 0.171 0.018", "Ca -4.543 0.024 -0.004", "Si -0.004 -3.152 -3.901", "Si -0.003 -3.159 3.903", "Si -2.252 2.235 3.895", "Si 0.001 -4.657 -1.97", "Si 0.001 -4.661 1.969", "Si -2.312 2.223 -3.938", "Si 2.285 2.225 -4.046", "Si 2.297 2.139 4.138", "Si 4.505 -3.077 -0.001", "Ca 4.473 2.977 2.02"]}}, "run_times": ["r²SCAN relaxation of the perfect crystal in our DFT code (4 atoms): 26 s on 8 vCPUs (AMD EPYC).", "r²SCAN relaxations from several starts, without symmetry, in our DFT code, 5 runs (64 to 65 atoms): 185 to 3,080 s each on 16 vCPUs (AMD EPYC, Intel Xeon, Intel Xeon 6975P-C).", "r²SCAN search for lower electronic states in our DFT code, 4 runs (64 to 65 atoms): 207 to 500 s each on 16 vCPUs (AMD EPYC, AMD EPYC 9755, Intel Xeon).", "PBEsol stresses of the perfect crystal, for its volume, in our DFT code (4 atoms): 43 s on 8 vCPUs (AMD EPYC).", "PBEsol search for lower electronic states in our DFT code, 4 runs (64 to 65 atoms): 104 to 178 s each on 16 vCPUs (AMD EPYC).", "RPBE stresses of the perfect crystal, for its volume, in our DFT code (4 atoms): 46 s on 8 vCPUs (AMD EPYC).", "RPBE search for lower electronic states in our DFT code, 4 runs (64 to 65 atoms): 347 to 414 s each on 16 vCPUs (AMD EPYC 9755, Intel Xeon).", "r²SCAN relaxation in our DFT code, 3 runs (192 to 193 atoms): 867 to 1,500 s each on 16 vCPUs (Intel Xeon, Intel Xeon 6975P-C).", "r²SCAN residual resistivity in our DFT code, 10 runs (64 to 193 atoms): 118 to 1,354 s each on 16 vCPUs (AMD EPYC, AMD EPYC 9755, Intel Xeon 6975P-C).", "PBEsol residual resistivity in our DFT code, 2 runs (192 to 193 atoms): 409 to 1,171 s each on 16 vCPUs (Intel Xeon).", "RPBE residual resistivity in our DFT code, 3 runs (192 to 193 atoms): 368 to 928 s each on 16 vCPUs (AMD EPYC, Intel Xeon 6975P-C).", "LAK stresses of the perfect crystal, for its volume, in our DFT code (4 atoms): 44 s on 8 vCPUs (AMD EPYC).", "LAK residual resistivity in our DFT code, in which at least one calculation stopped for want of memory, 4 runs: 106 to 223 s each on 16 vCPUs (AMD EPYC, Intel Xeon, Intel Xeon 6975P-C).", "LAK residual resistivity in our DFT code, 4 runs (192 to 193 atoms): 27 to 39 s each on one H100.", "r²SCAN single point on the perfect supercell in our DFT code, 2 runs (64 to 192 atoms): 20 to 118 s each on 16 vCPUs (AMD EPYC, Intel Xeon 6975P-C).", "PBEsol single point on the perfect supercell in our DFT code (192 atoms): 81 s on 16 vCPUs (Intel Xeon 6975P-C).", "RPBE single point on the perfect supercell in our DFT code (192 atoms): 89 s on 16 vCPUs (AMD EPYC 9755).", "r²SCAN stresses of the perfect crystal, for its volume, in our DFT code (4 atoms): 25 s on 8 vCPUs (AMD EPYC).", "PBEsol residual resistivity in our DFT code, in which at least one calculation stopped for want of memory, 2 runs: 316 to 389 s each on 16 vCPUs (AMD EPYC).", "PBEsol residual resistivity in our DFT code, 2 runs (192 atoms): 26 s each on one H100.", "RPBE residual resistivity in our DFT code, in which at least one calculation stopped for want of memory: 260 s on 16 vCPUs (AMD EPYC).", "RPBE residual resistivity in our DFT code (192 atoms): 26 s on one H100.", "r²SCAN relaxation in our DFT code, in which at least one calculation stopped for want of memory, 2 runs: 721 to 765 s each on 16 vCPUs (AMD EPYC).", "r²SCAN relaxation in our DFT code, 2 runs (192 atoms): 31 to 40 s each on one H100."]}